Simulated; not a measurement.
{"formula": "TlCu(SeO4)(OH)", "space_group": "P2_1/m", "property": "relaxed structure and formation energy", "method": {"name": "r²SCAN+rVV10", "program": "our DFT code", "known_error": "On layered crystals in our tests, it missed measured formation enthalpies by 0.08 eV per atom and volumes by 1.9% on average. Its competing phases and elements may have used any of our builds. Put on one zero, their energies agreed within 0.13 meV per atom in nine of ten, but about one magnetic run in fifty ended in another state."}, "notes": ["A learned potential took the relaxation's first steps, and DFT finished it. No distortion of lower symmetry was looked for, except any that an order of spins or orbitals brings, so the crystal may be unstable against one.", "The values with spin–orbit coupling rest on a further run, with no atom moved and the spins started along c. All the others leave it out. In our tests on six compounds, our DFT code and VASP differed by 0.01 eV per atom on average in the coupling's effect on the formation energy.", "The hull is built from a list of measured and predicted phases of these elements, in the same method. Most of those were relaxed by a learned potential and then loosely by DFT, which in a few left the potential's cell as it was.", "In our tests the cohesive energies of 22 transition metals missed by 0.4 eV per atom on average, and a compound carries its elements' errors in proportion.", "Without spin–orbit coupling, which lowers free atoms of Tl, Pb, Bi and Po, the cohesive energy is too high.", "A label such as O1 counts that element's sites, in the structure's order.", "Our list of phases has no other structure of this formula, so none was compared.", "r²SCAN binds monovalent Cu in oxides too weakly against divalent Cu and the metal, by about 0.1 eV for each Cu atom in our test against measurement. So it makes Cu₂O unstable against CuO and Cu, though the real one is stable.", "Its gap is called direct or indirect in the zone of the magnetic cell, which is twice as large as the crystal's primitive cell and folds its bands.", "Without a U, the gap in r²SCAN+rVV10 of a compound with moments on an open d shell can be several times too narrow.", "r²SCAN+rVV10 can choose the wrong magnetic order, or give one to a crystal that really has none."], "structure": {"cell": {"a": 4.52, "b": 5.901, "c": 8.959, "beta": 94.15}, "sites": [["Tl", "2e", 0.1106, 0.25, 0.3896], ["Cu", "2a", 0, 0, 0], ["H", "2e", 0.4079, 0.25, 0.1014], ["Se", "2e", 0.4857, 0.25, 0.7683], ["O", "2e", 0.1927, 0.25, 0.1013], ["O", "2e", 0.6719, 0.25, 0.6186], ["O", "2e", 0.7272, 0.25, 0.9244], ["O", "4f", 0.2887, 0.0183, 0.7816]], "relaxed_in": "r²SCAN+rVV10", "before_relaxation": {"source": "a measured one from the Crystallography Open Database", "space_group": "P2_1/m", "cell": {"a": 4.585, "b": 5.959, "c": 9.041, "beta": 94.26}, "sites": [["Tl", "2e", 0.0967, 0.25, 0.3868], ["Cu", "2a", 0, 0, 0], ["H", "2e", 0.403, 0.25, 0.12], ["Se", "2e", 0.4856, 0.25, 0.7714], ["O", "2e", 0.1868, 0.25, 0.0994], ["O", "2e", 0.6564, 0.25, 0.6194], ["O", "2e", 0.7299, 0.25, 0.9195], ["O", "4f", 0.2895, 0.0227, 0.7859]]}}, "values": {"formation_energy_eV_per_atom": -0.895, "energy_above_hull_meV_per_atom": 0, "cohesive_energy_eV_per_atom": 3.76, "band_gap_eV": 1.53, "gap_is_direct": false, "least_direct_gap_eV": 1.6, "density_g_per_cm3": 5.96, "volume_Å3_per_atom": 13.24, "magnetic_order": "antiferromagnetic", "kind_of_order_is_decided_in_this_method": true, "net_moment_μB_per_formula_unit": 0.0, "formation_energy_with_spin_orbit_eV_per_atom": -0.873, "band_gap_with_spin_orbit_eV": 1.52, "dimensions_of_bonding": 3, "is_polar": false, "nearest_neighbours_Å": {"H–O": 0.97, "Se–O": 1.63, "Cu–O": 1.91, "Tl–O": 2.64}, "neighbours": {"Tl": "7 O at 2.64 to 3.15 Å [2 more O at 3.58 Å]", "Cu": "6 O (2 at 1.91, 2 at 2.01 and 2 at 2.43 Å) [CuO₆ octahedron, uneven bonds, angles 81 to 99°]", "H": "1 O at 0.97 Å, facing 1 O at 2.22 Å (O–H···O 134°)", "Se": "4 O (1 at 1.63, 2 at 1.64 and 1 at 1.71 Å) [SeO₄ tetrahedron, angles 105 to 113°]", "O1": "1 H at 0.97 Å, 2 Cu at 1.91 Å (Cu–O–Cu 101°) and 1 Tl at 2.64 Å", "O2": "1 Se at 1.63 Å and 4 Tl (1 at 2.95, 2 at 3.11 and 1 at 3.15 Å)", "O3": "1 Se at 1.71 Å and 2 Cu at 2.01 Å", "O4": "1 Se at 1.64 Å, 1 Cu at 2.43 Å (Se–O–Cu 115°) and 1 Tl at 2.78 Å"}, "shortest_distances_of_other_pairs_Å": {"Cu–Cu": 2.95, "Tl–Tl": 3.73, "Tl–Cu": 3.79}, "lowest_mixture_of_other_formulas": [{"formula": "Tl2Cu3(SeO3)6", "space_group": "P-1", "share_of_atoms": 0.345, "formation_energy_eV_per_atom": -0.854, "structure_is_from": "the Materials Project"}, {"formula": "Tl2Cu(SeO4)2·6H2O", "space_group": "P2_1/c", "share_of_atoms": 0.271, "formation_energy_eV_per_atom": -0.984, "structure_is_from": "the Materials Project"}, {"formula": "TlCu2O4", "space_group": "I4_1/a", "share_of_atoms": 0.222, "formation_energy_eV_per_atom": -0.806, "structure_is_from": "our own calculations"}, {"formula": "Tl2SeO4", "space_group": "P2_12_12_1", "share_of_atoms": 0.133, "formation_energy_eV_per_atom": -0.934, "structure_is_from": "the Materials Project"}, {"formula": "CuSeO4·H2O", "space_group": "P-1", "share_of_atoms": 0.029, "formation_energy_eV_per_atom": -0.869, "structure_is_from": "the Materials Project"}], "energy_above_that_mixture_meV_per_atom": -5}, "measured": ["Measured at an unlisted temperature: a = 4.585 Å, b = 5.959 Å, c = 9.041 Å and β = 94.26° (Giester, Zeitschrift für Kristallographie 201, 59, 1992; COD 8103853). The relaxed volume is 3.2% smaller. In the measured cell, the relaxed fractional coordinates put every atom but H within 0.08 Å of its measured place, and every H within 0.18 Å. A measured place of H is often rough, above all where it was found with X-rays, which hardly see H and put it too near the atom that it is bonded to.", "Measured: volume 13.69 Å³/atom (diffraction)."], "notes_on_the_results": {"notes": ["Through its 7 O, Tl shares edges with 4 Tl and 2 Cu, and corners with 4 Tl and 6 Se. Through its 6 O, Cu shares edges with 2 Tl and 2 Cu, and corners with 4 Se. Through its 4 O, Se shares corners with 6 Tl and 4 Cu.", "The formation energy is relative to hcp Tl, fcc Cu, H₂ molecules, trigonal Se and O₂ molecules."]}, "run_times": {"relaxation_and_ground_state": ["Our DFT code, r²SCAN+rVV10 single point, 12 runs (spin-polarised): from 7 s (18 atoms, 30 k-points, light settings) to 14 s (36 atoms, 20 k-points, light settings) on 16 vCPUs (AMD EPYC), summing to 2.0 min.", "Our DFT code, r²SCAN+rVV10 single point, 8 runs (18 atoms, light settings): from 11 s (30 k-points) to 17 s (36 k-points, spin-polarised) on 4 vCPUs (AMD EPYC), summing to 1.9 min.", "Our DFT code, r²SCAN+rVV10 relaxation, 5 runs (spin-polarised): from 18 s (18 atoms, 180 k-points, 2 steps) to 30 s (36 atoms, 80 k-points, 2 steps) on 16 vCPUs (AMD EPYC), summing to 2.1 min.", "Our DFT code, r²SCAN+rVV10 single point with band energies, 3 runs (36 atoms, spin-polarised): from 18 s (18 k-points, bands at 15 k-points) to 48 s (80 k-points, bands at 73 k-points) on 16 vCPUs (AMD EPYC), summing to 1.7 min.", "Our DFT code, r²SCAN+rVV10+SOC single point with band energies (36 atoms, 18 k-points, bands at 15 k-points): 47 s on 16 vCPUs (AMD EPYC).", "Together these used 1.9 vCPU-hours."]}}